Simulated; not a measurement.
{"title": "Ge in place of Ga, by its depth in H-covered GaN(0001)", "sort": "surface segregation", "process": "epitaxy on GaN from the vapour, or its doping, pretreatment or contamination", "equation": "Ge (deep) + Ga (shallow) → Ge (shallow) + Ga (deep)", "surface": "H-covered GaN(0001): the face that ends in Ga. Three top atoms in four bear H.", "series": [{"series": "surface segregation, as the dopant changes (its sublattice: cation sites; crystal: GaN; face: (0001); cover: H; with one top atom in four uncovered)", "what_changes": "the dopant", "here": "Ge"}, {"series": "surface segregation, as the face changes (dopant: Ge; its sublattice: cation sites; crystal: GaN; cover: H)", "what_changes": "the face", "here": "(0001), with one top atom in four uncovered"}], "method": {"slab": "The slab has 10 atomic layers, and was built at the bulk's r²SCAN+rVV10 lattice constants. Its lowest two layers are held, as is the underside's ending of H on three dangling bonds in four and BF₃ on the fourth. The top's reconstruction and cover were chosen, and weren't tested against others. The dopant was relaxed from the lattice's sites, and from those with four neighbours in the lattice also with one bond stretched. No other form, such as an interstitial, was searched for. For this record DFT relaxed all but the 45 held atoms of the slab's 150 (Ga₅₉B₃GeN₆₀H₁₈F₉), in a periodic cell of 11.01 by 11.01 Å at 120° (1.05 nm²) that is 27.5 Å high.", "dft": "Plane-wave PAW DFT in our DFT code, with a cutoff of 570 eV (around which the plane waves fade out), a 2×2 mesh of k-points shifted from Γ by 0.5 and 0.5 of a step, Gaussian smearing of 0.02 eV and a dipole correction. Structures were converged on r²SCAN+rVV10's own forces, to 0.03 eV/Å unless a doubt says otherwise, by our optimiser, in which a learned potential only chooses the next point. Each energy is then a single point with a search for lower electronic states, magnetic ones included. The values in HSE06-D3(BJ), rev-vdW-DF2, RPBE and ωB97M-V are such single points on r²SCAN+rVV10's structures, and not those methods' own minima or saddles. RPBE has no dispersion term, so can put a state that dispersion binds, as it does a large adsorbed molecule, far too high.", "search": "Each slab was relaxed by DFT from the built lattice, with no search for rebuilt forms, so a lower form may exist.", "warnings": "The optimiser's points go through the program's interface for dynamics, which can warn of a trajectory's energy whenever the search jumps to an unrelated structure. A real change of electronic state at a given structure shows against its single point, and is then listed as a doubt."}, "known_errors": ["This sort of step missed our check against measurements. Against 6 measured segregation enthalpies on Si(001) and Ge(001), r²SCAN+rVV10 was off by 0.29 eV on average (53% of their mean size), and too low in 4. On the same structures the error was 0.30 eV (53%) in HSE06-D3(BJ), 0.26 eV (47%) in rev-vdW-DF2, 0.28 eV (51%) in RPBE. Of 9 differences over 0.3 eV between those cases, r²SCAN+rVV10 had the right sign in 8, and was off by 0.39 eV (72%) on average. The references are all one laboratory's, from growth that may not have reached equilibrium, and no compound was checked.", "On our structures, mostly of non-metals, VASP's single points repeated 133 of r²SCAN+rVV10's barriers to 0.008 eV on average (1% of their mean size), and 159 reaction energies to 0.012 eV (1%). A finer k-mesh moved such values by under 0.01 eV on average (under 1%), and by 0.17 eV at most.", "Segregation energies can depend more on the k-mesh than that average, where the dopant gives a carrier. A dopant can also give its carrier to the surface's own states, and its energy then needn't have levelled off by the deep reference's layer.", "Energies are electronic ones, extrapolated to no smearing, with no zero-point, thermal or entropy terms and no spin–orbit coupling. They hold for this slab and coverage, and the slab's size wasn't varied for this case."], "doubts": ["This thin slab has an unscreened field from the crystal's polarisation, which a thick film lacks. It shifts a charged dopant's energy with depth, so these values aren't a thick film's.", "Some of these results are doubtful; see the notes after them."], "values": [{"quantity": "segregation energy to the top atomic layer (a covered site)", "definition": "The neutral slab's energy with the Ge atom there, less that with it in the fifth atomic layer, so it's negative where the shallower site is favoured. There is one Ge atom to 105 Å² of the face, so neither state is the dilute bulk's. Where a layer has several such sites, the lowest counts. In a covered site the Ge atom starts bonded to that site's H.", "eV": {"r²SCAN+rVV10": -0.92, "HSE06-D3(BJ)": -1.01, "rev-vdW-DF2": -0.79, "RPBE": -0.75}, "agreement": "The slab's 3 methods with dispersion agree on the sign, and span 0.22 eV, or 24% of r²SCAN+rVV10's value. RPBE, without dispersion, has the same sign as r²SCAN+rVV10."}, {"quantity": "segregation energy to the top atomic layer (a threefold site)", "definition": "As for the value before, at this site.", "eV": {"r²SCAN+rVV10": -1.04, "HSE06-D3(BJ)": -1.09, "rev-vdW-DF2": -0.92, "RPBE": -0.88}, "agreement": "The slab's 3 methods with dispersion agree on the sign, and span 0.17 eV, or 16% of r²SCAN+rVV10's value. RPBE, without dispersion, has the same sign as r²SCAN+rVV10."}, {"quantity": "segregation energy to the third atomic layer", "definition": "As for the value before, at this site.", "eV": {"r²SCAN+rVV10": -0.44, "HSE06-D3(BJ)": -0.49, "rev-vdW-DF2": -0.38, "RPBE": -0.35}, "agreement": "The slab's 3 methods with dispersion agree on the sign, and span 0.11 eV, or 25% of r²SCAN+rVV10's value. RPBE, without dispersion, has the same sign as r²SCAN+rVV10."}], "states": {"about": "All of these are r²SCAN+rVV10's, unless a key names another method. An atom's number is its place in the cell, and a bonded neighbour is any atom within about 1.3 times the sum of the covalent radii, which at a saddle can be a mere contact. Atoms' moments are Hirshfeld's. A slab's gap and edges are those of the whole thin slab at its k-points, surface states and underside included, so they aren't the material's own. Those points omit Γ, so they can overstate even the slab's gap, and serve only to compare states. The dipole is the whole cell's, and is positive where its positive end is on top.", "each": [{"state": "Ge in the top atomic layer (a covered site)", "formula": "Ga₅₉B₃GeN₆₀H₁₈F₉", "forms_relaxed_by_dft": 1, "bonded_neighbours_Å": {"Ge6": "H149 1.52, N20 1.87, N17 1.88, N16 1.91"}, "bader_charges_e": {"Ge6": 1.88}, "moments_muB": {"cell": 1.0, "Ga10": 0.56}, "gap_eV": {"r²SCAN+rVV10": 1.2, "HSE06-D3(BJ)": 1.74}, "band_edges_from_the_vacuum_eV": {"r²SCAN+rVV10": {"highest_filled": -5.18, "lowest_empty": -3.98}, "HSE06-D3(BJ)": {"highest_filled": -5.38, "lowest_empty": -3.64}}, "dipole_e_Å": 0.62, "positions_Å": "Ge6 3.66 3.20 18.98; N16 4.57 1.64 18.34; N17 1.89 3.18 18.34; N20 4.57 4.70 18.34; H149 3.67 3.16 20.50"}, {"state": "Ge in the top atomic layer (a threefold site)", "formula": "Ga₅₉B₃GeN₆₀H₁₈F₉", "forms_relaxed_by_dft": 1, "bonded_neighbours_Å": {"Ge1": "N16 1.91, N13 1.91, N23 1.91"}, "bader_charges_e": {"Ge1": 1.5}, "moments_muB": {"cell": 1.0, "Ge1": 0.54}, "gap_eV": {"r²SCAN+rVV10": 1.6, "HSE06-D3(BJ)": 2.24}, "band_edges_from_the_vacuum_eV": {"r²SCAN+rVV10": {"highest_filled": -6.42, "lowest_empty": -4.82}, "HSE06-D3(BJ)": {"highest_filled": -6.76, "lowest_empty": -4.52}}, "dipole_e_Å": 0.57, "positions_Å": "Ge1 3.67 0.00 19.00; N13 1.88 0.00 18.35; N16 4.56 1.55 18.35; N23 4.56 -1.55 18.35"}, {"state": "Ge in the third atomic layer", "formula": "Ga₅₉B₃GeN₆₀H₁₈F₉", "forms_relaxed_by_dft": 4, "bonded_neighbours_Å": {"Ge28": "N16 1.84, N37 1.89, N42 1.89, N40 1.89"}, "bader_charges_e": {"Ge28": 2.06}, "moments_muB": {"cell": 1.0, "Ga1": 0.56}, "gap_eV": {"r²SCAN+rVV10": 1.08, "HSE06-D3(BJ)": 1.59}, "band_edges_from_the_vacuum_eV": {"r²SCAN+rVV10": {"highest_filled": -5.42, "lowest_empty": -4.34}, "HSE06-D3(BJ)": {"highest_filled": -5.61, "lowest_empty": -4.02}}, "dipole_e_Å": 0.37, "positions_Å": "N16 4.60 1.60 18.25; Ge28 4.58 1.59 16.42; N37 3.70 0.05 15.77; N40 6.36 1.58 15.76; N42 3.69 3.12 15.76"}, {"state": "Ge in the fifth atomic layer", "formula": "Ga₅₉B₃GeN₆₀H₁₈F₉", "forms_relaxed_by_dft": 4, "bonded_neighbours_Å": {"Ge49": "N37 1.86, N61 1.89, N64 1.89, N71 1.89"}, "bader_charges_e": {"Ge49": 2.06}, "moments_muB": {"cell": 1.0, "Ga1": 0.55}, "gap_eV": {"r²SCAN+rVV10": 0.64, "HSE06-D3(BJ)": 1.11}, "band_edges_from_the_vacuum_eV": {"r²SCAN+rVV10": {"highest_filled": -5.29, "lowest_empty": -4.65}, "HSE06-D3(BJ)": {"highest_filled": -5.47, "lowest_empty": -4.36}}, "dipole_e_Å": 0.12, "positions_Å": "N37 3.67 0.00 15.69; Ge49 3.67 0.00 13.83; N61 1.90 0.00 13.17; N64 4.55 1.53 13.18; N71 4.55 -1.53 13.18"}]}, "notes_on_the_results": {"doubts": ["In the deep reference an unpaired carrier is trapped on Ga1, 5.3 Å from the dopant. So that is no neutral dopant in the bulk, and each value depends on the reference's depth, through the two charges' attraction."]}, "run_times": ["r²SCAN+rVV10 relaxation in our DFT code, with the learned potential PET-MAD choosing the steps, 10 runs (150 atoms): 623 to 2,538 s each on 16 vCPUs (AMD EPYC 9755, AMD EPYC 9R45, Intel Xeon 6975P-C, Intel Xeon Platinum 8375C, Intel Xeon Platinum 8488C).", "r²SCAN+rVV10 single point in our DFT code, with a search for lower electronic states, 10 runs (150 atoms): 319 to 936 s each on 16 vCPUs (AMD EPYC, Intel Xeon).", "rev-vdW-DF2 single point in our DFT code, with a search for lower electronic states, 4 runs (150 atoms): 190 to 326 s each on 16 vCPUs (AMD EPYC, Intel Xeon).", "RPBE single point in our DFT code, with a search for lower electronic states, 4 runs (150 atoms): 142 to 473 s each on 16 vCPUs (AMD EPYC, Intel Xeon).", "HSE06-D3(BJ) single point in our DFT code, with a search for lower electronic states, 4 runs (150 atoms): 520 to 2,747 s each on 32 vCPUs (AMD EPYC, AMD EPYC 9755, Intel Xeon).", "ωB97M-V single point in our DFT code, with a search for lower electronic states (150 atoms): 1,963 s on 32 vCPUs (AMD EPYC)."]}